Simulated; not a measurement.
{"property": "binding energies and charge levels of a defect pair", "host": "4H-SiC", "formula": "SiC", "space_group": "P6_3mc", "defect": "an interstitial O next to an interstitial O", "symbol": "O_i–O_i", "method": "The defects' values and the gaps are calculated by DFT, and not measured. The main ones are the hybrid HSE06's, with r²SCAN's beside them where those were obtained. The program is the DFT code, a plane-wave PAW code, at 420 eV, with one mean-value k-point in each supercell. In every functional the cell is held at r²SCAN's lattice, and the host's sites and the distances between them are r²SCAN's. At each charge r²SCAN relaxed many starts in the small cell (sites, bonds made or broken, spins and random moves), and the best of those in the main cell. HSE06 then relaxed the best few at the charges that might be stable, with further starts where a carrier might settle on one atom. In the main cell the lowest states' energies add r²SCAN's change from that k-point to a 2×2×2 mesh. Charged cells have Kumagai and Oba's correction (Phys. Rev. B 89, 195205), by our own code, with the static permittivity. Band edges are the perfect crystal's in the same functional, a hybrid's from a coarse mesh plus r²SCAN's change to a fine one, and they aren't shifted to the measured gap. As a check of the size, r²SCAN's lowest structures were relaxed again in the large cell. There is no spin–orbit coupling, dispersion term or vibrational energy. Each run's spin is collinear and fixed. Open shells with no net spin were tried only on dangling bonds in a covalent crystal, or where some moments had turned over by themselves. Holes on separate anions were mostly tried only with parallel spins, so their net spin is undecided.", "known_error": "Against 60 measured levels of pairs, most of them in Si and none a deep one in an oxide, this method's HSE06 missed by 0.09 eV on average and by at most 0.42, so close levels or spins may be in the wrong order, and 14 of the 60 came out metastable or at or beyond a band's edge. Against 18 measured binding energies HSE06 missed by 0.21 eV on average and by at most 0.74, nearly always binding too strongly. Other functionals' values weren't checked against measurements. Levels in wide-gap oxides and nitrides are probably less sure, since they move with the share of exact exchange. The large cell moved about 95% of r²SCAN's levels and bindings by 0.09 eV or less, though it tends to move a layered host's further. Searching 61 defects again, with three times the random moves, found a lower state in HSE06 for 5 of them, by 0.2 to 0.5 eV, and at 7 of 183 stable charges.", "definitions": "The two parts are nearest neighbours of their kinds of site, and an interstitial lies beside its partner or on an atom beside it. A binding energy is the separate parts' energy less the pair's, so it's positive where they attract. At a fixed charge the parts share it in the cheapest way that their counted states allow, which may leave a hole (h⁺) or an electron (e⁻) to the crystal. At a given Fermi level each has its own stable charge, and electrons come and go at that level. A neutral defect is the lowest of its neutral state and its charged ones with their carriers given to the crystal, at the band's edge or self-trapped. Each charge has the lowest sites, shape and spin that were found for it, so a level may join states on unlike sites. Levels are thermodynamic. Stable charges, structures and unlabelled values are HSE06's. A level at or just beyond an edge is of a localised state, and may lie inside the real gap, above all where HSE06's is too narrow. Another functional's values are for the same charges, from its own valence band, and may lie outside its own gap. They're left out where no such state was obtained in it, or its lowest isn't counted. A state isn't counted if a carrier has over 30% of its weight spread on the far half of the atoms, so shallow, hydrogen-like levels are missing, and such a donor or acceptor shows as charged across the gap. Nor is one in which the host breaks down at an extreme charge, by joining its anions with more holes than the parts bring or by further atoms leaving their sites, though most that have a milder charge's shape do count, as do most pairs with v_O at +2. Such states weren't searched in full. A state's energy is its cell's less the perfect cell's, with its electrons exchanged at the valence band's top and no reservoir for its atoms. Its nearest atoms are in Å from its middle. An atom's moment is the spin in its share of the cell, which can be a neighbour's dangling bond's. A small v is a vacancy.", "notes_with_values_in_HSE06_unless_they_name_another_method": ["Some of these results are doubtful; see the notes after them."], "band_gap_eV": {"HSE06": 3.14, "r2SCAN": 2.6}, "binding_energies": {"at_fixed_charge": [{"reaction": "O_i(+1) + O_i(+1) → O_i–O_i(+2)", "doubt": "Undecided, since in HSE06 it would move by +0.8 eV with the rearranged states that aren't counted.", "binding_eV": {"HSE06": 1.46, "r2SCAN": 1.25, "r2SCAN_in_the_large_cell": 1.22}}, {"reaction": "O_i(0) + O_i(0) → O_i–O_i(0)", "binding_eV": {"HSE06": 1.14, "r2SCAN": 1.12, "r2SCAN_in_the_large_cell": 1.15}}, {"reaction": "O_i(-2) + O_i(0) → O_i–O_i(-2)", "binding_eV": {"HSE06": 1.38, "r2SCAN": 1.39, "r2SCAN_in_the_large_cell": 1.43}}], "by_fermi_level_in_HSE06": [{"fermi_level": "the valence band's top", "reaction": "O_i(+1) + O_i(+1) → O_i–O_i(+2)", "doubt": "Undecided, since in HSE06 it would move by +0.8 eV with the rearranged states that aren't counted.", "binding_eV": {"HSE06": 1.46}}, {"fermi_level": "mid-gap", "reaction": "O_i(0) + O_i(0) → O_i–O_i(0)", "binding_eV": {"HSE06": 1.14}}, {"fermi_level": "the conduction band's bottom", "reaction": "O_i(-2) + O_i(-2) → O_i–O_i(-2) + 2 e⁻", "binding_eV": {"HSE06": 0.09}}], "between_neutral_defects_in_HSE06": {"binding_eV": {"HSE06": 1.14}, "with_their_carriers_in_the_crystal": []}}, "stable_charges_in_HSE06": [2, 0, -2], "charge_transition_levels": [{"transition": "(+2/0)", "above_valence_band_eV": {"HSE06": 0.53, "r2SCAN": 0.12, "r2SCAN_in_the_large_cell": 0.13}, "below_conduction_band_in_HSE06_eV": 2.61}, {"transition": "(0/-2)", "above_valence_band_eV": {"HSE06": 2.37, "r2SCAN": 1.88, "r2SCAN_in_the_large_cell": 1.87}, "below_conduction_band_in_HSE06_eV": 0.77}], "levels_of_metastable_charges_between": [{"transition": "(+2/+1)", "above_valence_band_eV": {"HSE06": 0.73, "r2SCAN": 0.19}, "below_conduction_band_in_HSE06_eV": 2.41}, {"transition": "(+1/0)", "above_valence_band_eV": {"HSE06": 0.34, "r2SCAN": 0.06}, "below_conduction_band_in_HSE06_eV": 2.8}, {"transition": "(-1/-2)", "above_valence_band_eV": {"HSE06": 0.8, "r2SCAN": 0.78}, "below_conduction_band_in_HSE06_eV": 2.34}], "parts_alone": {"O_i": {"stable_charges_in_HSE06": [1, 0, -2], "charge_transition_levels": [{"transition": "(+1/0)", "above_valence_band_eV": {"HSE06": 0.37, "r2SCAN": 0.06, "r2SCAN_in_the_large_cell": 0.1}, "below_conduction_band_in_HSE06_eV": 2.77}, {"transition": "(0/-2)", "above_valence_band_eV": {"HSE06": 2.49, "r2SCAN": 2.01, "r2SCAN_in_the_large_cell": 2.01}, "below_conduction_band_in_HSE06_eV": 0.65}], "levels_of_metastable_charges_between": [{"transition": "(-1/-2)", "above_valence_band_eV": {"HSE06": 1.64, "r2SCAN": 1.19}, "below_conduction_band_in_HSE06_eV": 1.5}]}}, "states": [{"method": "HSE06, with r²SCAN's change to the finer mesh in its energy", "charge": 2, "stable_for_fermi_levels_eV": [0.0, 0.53], "net_spin_μB": 0, "structure": "One O lies 0.98 Å from a 4-fold site of Si, with 2 C at 1.48 to 1.56 Å and 1 Si at 1.65 Å. One O lies 0.85 Å from a 4-fold site of C, with 1 C at 1.40 Å and 2 Si at 1.72 to 1.73 Å. Those two atoms are 2.09 Å apart. Of the host's other atoms, these have drawn apart: Si–C from 1.89 to 2.85 Å and Si–C from 1.89 to 2.75 Å.", "energy_eV": {"HSE06": -1129.185}, "of_which_Kumagai_Oba_correction_eV": 0.897, "nearest_atoms": ["O 0.24 0.14 1.01", "O -0.24 -0.14 -1.01", "C -0.89 -0.52 0.18", "C 0.67 0.38 2.40", "Si 1.12 0.64 -0.30", "Si -0.66 -0.39 -2.66", "Si -0.87 -0.50 3.00", "C 0.87 -1.34 -3.00", "C -0.72 1.42 -3.00"], "next_state_found": {"method": "HSE06", "higher_by_eV": {"HSE06": 0.56}, "net_spin_μB": 0, "structure": "One O lies 0.84 Å from a 4-fold site of C, with 1 C at 1.29 Å and 2 Si at 1.81 to 1.85 Å. One O lies between the sites, with 1 C at 1.20 Å and 1 Si at 1.65 Å. Those two atoms are 2.09 Å apart. Of the host's other atoms, these have drawn apart: Si–C from 1.88 to 2.70 Å, Si–C from 1.89 to 2.54 Å and C–Si from 1.88 to 2.50 Å."}}, {"method": "HSE06, with r²SCAN's change to the finer mesh in its energy", "charge": 1, "stable_for_fermi_levels_eV": null, "net_spin_μB": 1, "structure": "One O lies between the sites, with 1 C at 1.41 Å and 1 Si at 1.58 Å. One O lies 0.89 Å from a 4-fold site of C, with 1 C at 1.39 Å and 2 Si at 1.70 to 1.71 Å. Those two atoms are 2.29 Å apart. Of the host's other atoms, these have drawn apart: Si–C from 1.89 to 2.52 Å, Si–C from 1.89 to 2.61 Å and Si–C from 1.89 to 2.72 Å. Its largest moments, in μB, are 0.70 on C.", "energy_eV": {"HSE06": -1128.455}, "of_which_Kumagai_Oba_correction_eV": 0.274}, {"method": "HSE06, with r²SCAN's change to the finer mesh in its energy", "charge": 0, "stable_for_fermi_levels_eV": [0.53, 2.37], "net_spin_μB": 0, "structure": "One O lies between the sites, with 1 C at 1.38 Å and 1 Si at 1.74 Å. One O lies 0.75 Å from a 4-fold site of C, with 1 C at 1.41 Å and 2 Si at 1.68 to 1.90 Å. Those two atoms are 2.09 Å apart. Of the host's other atoms, these have drawn apart: C–Si from 1.88 to 2.70 Å.", "energy_eV": {"HSE06": -1128.117}, "of_which_Kumagai_Oba_correction_eV": 0, "nearest_atoms": ["O -0.01 -0.99 -0.33", "O 0.01 0.99 0.33", "C 0.00 -0.30 0.87", "Si 0.01 2.37 1.30", "Si 0.00 0.33 -1.46", "Si 1.51 -2.26 -1.17", "Si -1.52 -2.27 -1.18", "C -1.62 -0.51 -1.98", "C 1.61 -0.51 -1.98", "C 1.61 -2.44 0.74", "C -1.63 -2.45 0.73", "Si -1.70 -0.75 1.47", "Si 1.69 -0.74 1.47", "C 0.00 2.15 -1.92", "C -1.56 3.06 0.67", "C 1.57 3.08 0.67"], "next_state_found": {"method": "HSE06", "higher_by_eV": {"HSE06": 0.32}, "net_spin_μB": 0, "structure": "One O lies between the sites, with 1 C at 1.37 Å and 2 Si at 1.65 to 1.84 Å. One O lies 0.87 Å from a 4-fold site of C, with 1 C at 1.36 Å and 1 Si at 1.61 Å. Those two atoms are 2.03 Å apart. Of the host's other atoms, these have drawn apart: Si–C from 1.89 to 2.65 Å and Si–C from 1.89 to 2.61 Å."}}, {"method": "HSE06, with r²SCAN's change to the finer mesh in its energy", "charge": -1, "stable_for_fermi_levels_eV": null, "net_spin_μB": 1, "structure": "One O lies between the sites, with 1 C at 1.42 Å and 2 Si at 1.62 to 2.10 Å. One O lies between the sites, with 4 Si at 1.75 to 2.14 Å, 1 C at 2.10 Å and 1 O at 2.27 Å. Those two atoms are 2.27 Å apart. Of the host's other atoms, these have drawn apart: Si–C from 1.89 to 2.74 Å. Its largest moments, in μB, are 0.38 on C and 0.29 on O.", "energy_eV": {"HSE06": -1124.171}, "of_which_Kumagai_Oba_correction_eV": 0.048}, {"method": "HSE06, with r²SCAN's change to the finer mesh in its energy", "charge": -2, "stable_for_fermi_levels_eV": [2.37, 3.14], "net_spin_μB": 0, "structure": "One O lies between the sites, with 1 C at 1.42 Å and 2 Si at 1.63 to 2.10 Å. One O lies between the sites, with 4 Si at 1.77 to 1.88 Å and 1 O at 2.30 Å. Those two atoms are 2.30 Å apart. Of the host's other atoms, these have drawn apart: Si–C from 1.89 to 2.73 Å.", "energy_eV": {"HSE06": -1123.373}, "of_which_Kumagai_Oba_correction_eV": 0.413, "nearest_atoms": ["O 0.50 0.29 1.00", "O -0.50 -0.29 -1.00", "C 1.39 0.81 0.02", "Si -0.90 -0.52 0.72", "Si 0.89 0.51 -1.79", "Si -0.58 -2.00 -1.75", "Si -2.03 0.50 -1.75", "Si 0.87 0.50 3.05", "C -0.77 -0.44 2.70", "Si 2.69 -0.31 0.68", "Si 1.07 2.48 0.68", "C -0.66 -2.30 0.16", "C -2.33 0.58 0.15", "C 1.02 -1.26 -2.51", "C -0.58 1.52 -2.52", "C -2.18 -1.26 -2.49"], "next_state_found": {"method": "HSE06, with r²SCAN's change to the finer mesh in its energy", "higher_by_eV": {"HSE06": 0.26}, "net_spin_μB": 0, "structure": "One O lies between the sites, with 1 C at 1.43 Å and 2 Si at 1.63 to 2.11 Å. One O lies between the sites, with 4 Si at 1.79 to 1.88 Å, 1 C at 2.32 Å and 1 O at 2.33 Å. Those two atoms are 2.33 Å apart. Of the host's other atoms, these have drawn apart: C–Si from 1.88 to 2.72 Å."}}], "search": {"charges_tried": [-4, -3, -2, -1, 0, 1, 2, 3, 4], "r2SCAN_relaxations_in_the_small_cell": 583, "r2SCAN_relaxations_in_the_main_cell": 50, "HSE06_relaxations": 18}, "host_crystal": {"lattice": "relaxed in r²SCAN", "primitive_cell_Å": ["3.0775 0.0000 0.0000", "-1.5388 2.6652 0.0000", "0.0000 0.0000 10.0765"], "atoms_Å": ["Si 0.0000 0.0000 10.0762", "Si 0.0000 0.0000 5.0380", "Si 0.0000 1.7768 2.5194", "Si 1.5388 0.8884 7.5577", "C 0.0000 0.0000 1.8885", "C 0.0000 0.0000 6.9268", "C 0.0000 1.7768 4.4143", "C 1.5388 0.8884 9.4526"], "static_permittivity_in_r2SCAN_xx_yy_zz": [9.7, 9.7, 10.4], "supercells": {"small": {"atoms": 96, "nearest_image_Å": 10.7}, "main": {"atoms": 160, "nearest_image_Å": 12.3, "matrix": [[0, 4, 0], [2, -1, -1], [-5, -2, 0]], "k_point": [0.188, 0.145, 0.25]}, "large": {"atoms": 320, "nearest_image_Å": 15.9}}}, "notes_on_the_results": {"notes_with_values_in_HSE06_unless_they_name_another_method": ["O_i–O_i(+2) is metastable: in HSE06 the same atoms are 0.74 eV lower as another defect, which isn't counted and wasn't itself searched. There: One O lies between the sites, with 1 C at 1.44 Å and 2 Si at 1.74 to 1.81 Å. One O lies 0.70 Å from a 4-fold site of C, with 2 Si at 1.67 Å and 1 O at 2.12 Å. One C lies 0.73 Å from a 4-fold site of C, with 1 C at 1.34 Å and 2 Si at 1.76 to 1.84 Å. Of the host's other atoms, these have drawn apart: Si–C from 1.89 to 2.85 Å."]}, "run_times": ["search of many r²SCAN relaxations, four at a time, in the small cell, 12 runs (97 to 98 atoms): 652 to 1,389 s each on 16 vCPUs (AMD EPYC).", "r²SCAN relaxation, in the main cell, 51 runs: 28 to 134 s each on 8 vCPUs (AMD EPYC).", "HSE06 band edges, in the primitive cell (8 atoms): 8 s on 32 vCPUs (AMD EPYC).", "r²SCAN band edges, in the primitive cell, 2 runs (8 atoms): 6 to 10 s each on 32 vCPUs (AMD EPYC).", "HSE06 relaxation, in the main cell, 19 runs: 5 to 16 s each on one H100.", "r²SCAN single point, in the main cell on 2×2×2 k-points, 23 runs: 31 to 172 s each on 16 vCPUs (AMD EPYC, Intel Xeon).", "r²SCAN single point, in the main cell, 8 runs: 20 to 45 s each on 8 vCPUs (AMD EPYC).", "r²SCAN relaxation, in the large cell: 31 s on 32 vCPUs (AMD EPYC).", "r²SCAN relaxation, in the large cell, 3 runs: 4 to 5 s each on one H100."]}